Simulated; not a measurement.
{"formula": "Ba2GaN", "space_group": "Pnma", "property": "plasma frequency and Fermi velocity", "method": {"name": "r²SCAN+rVV10", "program": "The DFT code and BoltzTraP2 26.3.1", "known_error": "In our tests on 28 metals, its plasma frequencies missed the measured ones by 13% in the median and were mostly too high, most of all in the magnets Fe and FeSn, at 1.7 and 2.6 times the measured."}, "notes": ["BoltzTraP2 interpolated the bands from 3808 irreducible k-points. The sums over the Fermi surface are at 300 K, without spin–orbit coupling. The plasma frequency is Drude's, unscreened. All electrons are taken to have one mean free path λ, which isn't calculated. Correlations that make electrons heavier are left out."], "values": {"plasma_frequency_eV": 1.53, "rms_fermi_velocity_1e5_m_per_s": 2.65, "resistivity_times_mean_free_path_1e-16_ohm_m2": 59.9, "lowest_plasma_frequency_eV": 1.3, "highest_plasma_frequency_eV": 1.89, "resistivity_times_mean_free_path_along_best_axis_1e-16_ohm_m2": 41.6, "resistivity_times_mean_free_path_along_worst_axis_1e-16_ohm_m2": 79.1}, "structure": {"cell": {"a": 7.659, "b": 5.71, "c": 10.379}, "sites": [["Ba", "4c", 0.036, 0.25, 0.2096], ["Ba", "4c", 0.1553, 0.25, 0.5731], ["Ga", "4c", 0.2181, 0.25, 0.91], ["N", "4c", 0.3416, 0.25, 0.0682]], "relaxed_in": "r²SCAN+rVV10", "starting_structure": "a calculated one from the Alexandria database"}, "ground_state": {"method": "r²SCAN+rVV10", "program": "dft", "energy_above_hull_meV_per_atom": 22, "magnetic_order": "none"}, "notes_on_the_results": {"notes": ["The plasma frequency is 1.89 eV along b, 1.31 along a and 1.30 along c, with a root mean square of 1.53. On their own k-mesh, these sums have 0.36 states per eV and atom at the Fermi level.", "The resistivity times λ is 41.6 × 10⁻¹⁶ Ω m² along b, 74.6 along a and 79.1 along c, with a harmonic mean of 59.9."]}, "run_times": {"this_property": ["r²SCAN+rVV10 single point with band energies, 13 runs (16 atoms, 96 k-points): from 11 s (bands at 40 k-points) to 93 s (bands at 1,269 k-points) on 16 vCPUs (AMD EPYC), summing to 9.7 min.", "BoltzTraP2, band interpolation and Boltzmann transport, 5 runs (16 atoms, 8 bands): from 2 s (40 irreducible k-points) to 16 s (1,404 irreducible k-points) on 4 vCPUs (AMD EPYC), summing to 31 s.", "BoltzTraP2, band interpolation and Boltzmann transport (16 atoms, 8 bands, 3,808 irreducible k-points): 93 s on 32 vCPUs (AMD EPYC).", "Together these used 3.5 vCPU-hours."]}}